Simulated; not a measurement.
{"material": "amorphous Sm₀.₉Zr₀.₁O₁.₅₅ on 4H-SiC", "family": "amorphous insulators on GaN and silicon carbide", "design": {"channel": "4H-SiC", "host": "Sm", "guest": "Zr", "share": 0.1, "nitrogen": 0}, "what": "one cell of amorphous Sm₀.₉Zr₀.₁O₁.₅₅", "formula": "Sm34Zr4O59", "method": "Quenched from the melt with the learned potential PET-MAD, which also gave the vibrations, and relaxed with its cell in r²SCAN (our DFT code). The gap with vibrations is from one snapshot, so its difference from the gap at rest is noisy. A gap is at Γ. It passes over one filled level for every 20 anions, and up to as many empty ones that are spread over fewer than ten atoms. The optical permittivity is from r²SCAN in VASP.", "check_against_measurements": {"summary": "Barriers for holes were compared with 18 photoemission values from three groups, mostly of simple oxides on GaN. A change of insulator within one group's values was 0.63 eV off, against 1.03 eV for predicting no change, but among the metal oxides alone it was hardly better than predicting no change. Barriers for electrons failed the same check (1.6 eV off, no better than no change), and oxynitrides, the interface's own dipole and the other properties are unchecked.", "properties": {"barrier for holes": {"bar": "missed, with an error in a change of 0.63 eV, where 0.5 was allowed and predicting no change gives 1.03", "least_change_taken_as_resolved": "0.65 eV"}}, "failed": {"barrier for electrons": "an error in a change of 1.63 eV, against a bar of 0.50 and 1.60 for predicting no change"}}, "known_limit": "Against 12 measured cases on GaN and SiC, ten of this method's conduction edges were within about 0.8 eV, as often high as low. MgO's was about 3 eV too low, and that of an oxide of Al and Ti 1.5 eV too high. So a change in the barrier for electrons between insulators was no better than predicting none. Where our DFT code holds a lanthanide's 4f shell in the core, it uses pslibrary's PAW files with an added f projector. That projector was set by agreement with VASP, so a repeat in VASP isn't wholly independent.", "caveats": ["The learned potential treated Sm as Y. DFT has Sm with its 4f shell in the core, so the edges leave out any 4f levels.", "By our own rule, a cell is partly crystallised if its cations' strongest Bragg peak is over half a perfect crystal's. Glassy ones have 0.15 to 0.4 of it, and some lie between.", "The hybrid's gaps of these glasses can miss those of real films by about 2 eV either way. Silica's is 9.9 eV against a measured 8.9 (Afanas'ev and Stesmans, 2000), and MgO's barriers on GaN are 2.3 eV for holes and 0.1 for electrons, against a measured 1.2 and 2.8 (Supardan and colleagues, 2019)."], "quench_ps": 13.8, "partly_crystallised": false, "density_g_cm3": 6.85, "optical_permittivity_zz": 3.988, "gap_ev": {"r2scan": 3.84, "hse06": 4.835, "dielectric_dependent_pbe0": 5.578, "dielectric_dependent_pbe0_with_vibrations": 5.383}, "cations": {"Sm": {"anions_around": 6.176, "median_bond_angstrom": 2.35}, "Zr": {"anions_around": 6.0, "median_bond_angstrom": 2.133}}, "largest_force_left_ev_angstrom": 0.024, "structure_from_learned_potential": {"lattice_angstrom": [[11.321, 0.0, 0.0], [0.0, 11.321, 0.0], [0.0, 0.0, 11.321]], "sites_fractional": [["Sm", 0.5131, 0.5372, 0.8088], ["O", 0.443, 0.6005, 0.4095], ["Sm", 0.8738, 0.211, 0.8231], ["O", 0.6931, 0.5869, 0.4482], ["O", 0.0086, 0.5661, 0.2085], ["O", 0.2692, 0.7276, 0.102], ["Sm", 0.2629, 0.7373, 0.671], ["Sm", 0.6888, 0.9984, 0.588], ["Sm", 0.5399, 0.7014, 0.5483], ["Sm", 0.9943, 0.7988, 0.7817], ["Sm", 0.4747, 0.1909, 0.8687], ["Sm", 0.886, 0.3308, 0.5326], ["Sm", 0.4025, 0.9854, 0.6748], ["O", 0.65, 0.513, 0.9539], ["O", 0.2356, 0.5227, 0.3286], ["O", 0.6683, 0.8344, 0.4521], ["Zr", 0.0856, 0.6099, 0.3781], ["O", 0.1904, 0.7592, 0.3239], ["Sm", 0.177, 0.1954, 0.6634], ["O", 0.3005, 0.1238, 0.7967], ["O", 0.9244, 0.7308, 0.3991], ["O", 0.0322, 0.2107, 0.5134], ["O", 0.5747, 0.8695, 0.6753], ["O", 0.9058, 0.3859, 0.719], ["Sm", 0.5191, 0.9113, 0.3362], ["O", 0.1519, 0.6679, 0.8095], ["Sm", 0.5978, 0.2705, 0.6115], ["Zr", 0.6584, 0.0361, 0.0438], ["O", 0.6595, 0.9842, 0.2272], ["Sm", 0.6937, 0.167, 0.326], ["O", 0.447, 0.5292, 0.1732], ["O", 0.5318, 0.3534, 0.7703], ["O", 0.659, 0.6284, 0.7113], ["O", 0.5043, 0.6961, 0.9268], ["O", 0.5638, 0.0837, 0.4507], ["Sm", 0.8215, 0.5263, 0.8483], ["O", 0.7813, 0.7266, 0.1791], ["O", 0.403, 0.5956, 0.6559], ["O", 0.5285, 0.2763, 0.2574], ["Zr", 0.3463, 0.6575, 0.2556], ["Sm", 0.0057, 0.3927, 0.0728], ["O", 0.3499, 0.8503, 0.7965], ["O", 0.9506, 0.4984, 0.4488], ["O", 0.8484, 0.8784, 0.6509], ["Sm", 0.8239, 0.8841, 0.3271], ["O", 0.0007, 0.5197, 0.9154], ["O", 0.9305, 0.6367, 0.6982], ["Sm", 0.6758, 0.343, 0.0593], ["O", 0.0286, 0.2173, 0.966], ["O", 0.828, 0.0048, 0.9707], ["Sm", 0.3874, 0.8516, 0.983], ["O", 0.2304, 0.9506, 0.009], ["O", 0.1185, 0.088, 0.1565], ["O", 0.6922, 0.4852, 0.2001], ["O", 0.1171, 0.873, 0.6261], ["O", 0.5435, 0.11, 0.6962], ["O", 0.9615, 0.2723, 0.2258], ["Sm", 0.8324, 0.5724, 0.2951], ["O", 0.6659, 0.8489, 0.0161], ["O", 0.7103, 0.324, 0.4462], ["O", 0.348, 0.9966, 0.3145], ["O", 0.2853, 0.0901, 0.5393], ["Sm", 0.8193, 0.6921, 0.5585], ["O", 0.0179, 0.1086, 0.737], ["Sm", 0.2247, 0.9175, 0.445], ["Sm", 0.2083, 0.1331, 0.9779], ["Sm", 0.398, 0.1767, 0.3897], ["O", 0.0257, 0.7956, 0.9978], ["Sm", 0.0734, 0.5078, 0.7184], ["Sm", 0.33, 0.3707, 0.16], ["O", 0.8369, 0.3595, 0.9671], ["Sm", 0.0951, 0.1815, 0.3291], ["O", 0.4568, 0.3442, 0.494], ["Sm", 0.6489, 0.7919, 0.8285], ["O", 0.0611, 0.9938, 0.3891], ["Sm", 0.1331, 0.8929, 0.1592], ["O", 0.1889, 0.4495, 0.0616], ["O", 0.817, 0.0454, 0.4345], ["Sm", 0.9732, 0.0189, 0.5666], ["O", 0.3854, 0.834, 0.527], ["O", 0.9325, 0.9281, 0.173], ["O", 0.484, 0.7682, 0.2101], ["O", 0.779, 0.1792, 0.6483], ["O", 0.4972, 0.014, 0.9716], ["O", 0.1597, 0.6047, 0.5494], ["Sm", 0.603, 0.6494, 0.0984], ["O", 0.7476, 0.1757, 0.1429], ["O", 0.3613, 0.2488, 0.0173], ["O", 0.2072, 0.3821, 0.6569], ["Sm", 0.3136, 0.4773, 0.5188], ["Sm", 0.1352, 0.6289, 0.0019], ["Sm", 0.5713, 0.4494, 0.3555], ["O", 0.8267, 0.7311, 0.8879], ["Zr", 0.851, 0.8257, 0.043], ["O", 0.2577, 0.2761, 0.3111], ["O", 0.6566, 0.1876, 0.9358], ["Sm", 0.9328, 0.1177, 0.1042]]}, "structure_after_r2scan": {"lattice_angstrom": [[11.744, 0.008, 0.233], [0.008, 11.601, 0.162], [0.233, 0.162, 11.431]], "sites_fractional": [["Sm", 0.5113, 0.5402, 0.8136], ["O", 0.4422, 0.6101, 0.4062], ["Sm", 0.8586, 0.2021, 0.8241], ["O", 0.6957, 0.5905, 0.443], ["O", 0.0229, 0.5838, 0.2093], ["O", 0.2696, 0.7164, 0.1021], ["Sm", 0.2624, 0.736, 0.6756], ["Sm", 0.6833, 0.0008, 0.5846], ["Sm", 0.5398, 0.7047, 0.548], ["Sm", 0.993, 0.796, 0.7859], ["Sm", 0.4797, 0.1874, 0.8711], ["Sm", 0.8884, 0.3288, 0.5308], ["Sm", 0.3985, 0.9859, 0.6763], ["O", 0.6447, 0.5107, 0.9556], ["O", 0.2372, 0.529, 0.3268], ["O", 0.6647, 0.8379, 0.4512], ["Zr", 0.0882, 0.6146, 0.3798], ["O", 0.1979, 0.7609, 0.3259], ["Sm", 0.1691, 0.1882, 0.6709], ["O", 0.3015, 0.1241, 0.802], ["O", 0.9312, 0.7303, 0.3981], ["O", 0.0307, 0.2037, 0.5163], ["O", 0.5672, 0.8702, 0.676], ["O", 0.9032, 0.3827, 0.7185], ["Sm", 0.5201, 0.9127, 0.3307], ["O", 0.142, 0.6644, 0.8123], ["Sm", 0.5986, 0.2773, 0.6088], ["Zr", 0.6626, 0.0331, 0.0417], ["O", 0.6676, 0.9822, 0.2228], ["Sm", 0.7051, 0.1732, 0.323], ["O", 0.4521, 0.5357, 0.1776], ["O", 0.5423, 0.3556, 0.7752], ["O", 0.6584, 0.6306, 0.7099], ["O", 0.5159, 0.7014, 0.9259], ["O", 0.5673, 0.0856, 0.4435], ["Sm", 0.8179, 0.5214, 0.8504], ["O", 0.7845, 0.7289, 0.1803], ["O", 0.4001, 0.5924, 0.6576], ["O", 0.5431, 0.2829, 0.2519], ["Zr", 0.3477, 0.6619, 0.2559], ["Sm", 0.9979, 0.3797, 0.0637], ["O", 0.3441, 0.8469, 0.8034], ["O", 0.9585, 0.5021, 0.4477], ["O", 0.8359, 0.8709, 0.6556], ["Sm", 0.8227, 0.8809, 0.3281], ["O", 0.9927, 0.5182, 0.9204], ["O", 0.9283, 0.6344, 0.7015], ["Sm", 0.6616, 0.3399, 0.0626], ["O", 0.0331, 0.2159, 0.9622], ["O", 0.8292, 0.0022, 0.967], ["Sm", 0.3915, 0.8491, 0.9922], ["O", 0.2374, 0.9535, 0.0224], ["O", 0.1113, 0.0855, 0.1585], ["O", 0.7017, 0.4865, 0.1934], ["O", 0.1163, 0.8728, 0.6277], ["O", 0.5397, 0.1124, 0.6908], ["O", 0.9485, 0.2635, 0.2341], ["Sm", 0.8403, 0.5697, 0.2919], ["O", 0.6716, 0.8512, 0.016], ["O", 0.7156, 0.3321, 0.4414], ["O", 0.3549, 0.0053, 0.3146], ["O", 0.2825, 0.092, 0.5405], ["Sm", 0.8196, 0.6874, 0.5609], ["O", 0.0053, 0.0966, 0.7387], ["Sm", 0.2278, 0.9196, 0.4453], ["Sm", 0.2158, 0.1385, 0.9896], ["Sm", 0.4023, 0.1815, 0.3865], ["O", 0.0211, 0.799, 0.9964], ["Sm", 0.0703, 0.5043, 0.7197], ["Sm", 0.3261, 0.3852, 0.1571], ["O", 0.8305, 0.352, 0.9669], ["Sm", 0.0948, 0.1812, 0.328], ["O", 0.4586, 0.3479, 0.4899], ["Sm", 0.6598, 0.7962, 0.8238], ["O", 0.0633, 0.99, 0.3861], ["Sm", 0.1252, 0.8881, 0.1651], ["O", 0.1806, 0.4392, 0.0545], ["O", 0.8191, 0.0444, 0.4312], ["Sm", 0.9683, 0.0133, 0.5669], ["O", 0.3869, 0.8375, 0.5282], ["O", 0.93, 0.9249, 0.1676], ["O", 0.4759, 0.7756, 0.1993], ["O", 0.7766, 0.1803, 0.6439], ["O", 0.5033, 0.0149, 0.9832], ["O", 0.1588, 0.6063, 0.5485], ["Sm", 0.6093, 0.6533, 0.0971], ["O", 0.7449, 0.1715, 0.132], ["O", 0.3689, 0.2567, 0.0206], ["O", 0.2006, 0.3761, 0.6525], ["Sm", 0.3124, 0.4795, 0.5178], ["Sm", 0.1241, 0.6268, 0.015], ["Sm", 0.5733, 0.457, 0.3507], ["O", 0.827, 0.7244, 0.899], ["Zr", 0.8495, 0.8278, 0.0421], ["O", 0.2589, 0.2768, 0.3056], ["O", 0.6643, 0.1781, 0.9261], ["Sm", 0.9302, 0.1123, 0.1017]]}, "run_times": ["r²SCAN and HSE06 on the channel's crystal in our DFT code (8 atoms): 8 s on 16 vCPUs (Intel Xeon).", "melt, quench and vibrations of the glass with PET-MAD, 6 runs (97 atoms): 1,424 to 1,512 s each on 4 vCPUs (AMD EPYC).", "r²SCAN relaxation of the glass in our DFT code, 6 runs (97 atoms): 124 to 376 s each on 16 vCPUs (AMD EPYC, Intel Xeon).", "levels of the glass in our DFT code, once with HSE06 and twice with dielectric-dependent PBE0, 6 runs (97 atoms): 243 to 1,049 s each on 16 vCPUs (AMD EPYC, Intel Xeon).", "melt and quench of the insulator on the channel with PET-MAD, 10 runs (269 atoms): 1,135 to 3,112 s each on 16 vCPUs (AMD EPYC).", "r²SCAN relaxation of the stack in our DFT code, 10 runs (365 atoms): 235 to 446 s each on 16 vCPUs (AMD EPYC)."]}